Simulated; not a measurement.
{"formula": "TaVPd14", "space_group": "P4/mmm", "property": "relaxed structure and formation energy", "method": {"name": "r²SCAN", "program": "dft", "known_error": "On magnetic metals in our tests, it missed measured formation enthalpies by 0.08 eV per atom and volumes by 2% on average. Its competing phases and elements may have used any of our builds. Put on one zero, their energies agreed within 0.13 meV per atom in nine of ten, but about one magnetic run in fifty ended in another state."}, "notes": ["A learned potential took the relaxation's first steps, and DFT finished it. No distortion of lower symmetry was looked for, except any that an order of spins or orbitals brings, so the crystal may be unstable against one.", "The values with spin–orbit coupling rest on a further run, with no atom moved and the spins started along c. All the others leave it out.", "The hull is built from a list of measured and predicted phases of these elements, in the same method. Most of those were relaxed by a learned potential and then loosely by DFT, which in a few left the potential's cell as it was.", "In our tests the cohesive energies of 22 transition metals missed by 0.4 eV per atom on average, and a compound carries its elements' errors in proportion.", "The states at the Fermi level are averaged over about 0.1 eV.", "A label such as Pd1 counts that element's sites, in the structure's order.", "The formation energy is relative to bcc Ta, bcc V and fcc Pd (ferromagnetic in r²SCAN, unlike the real metal; the moments lower that metal by about 10 meV per Pd atom).", "Our list of phases has no other structure of this formula, so none was compared.", "r²SCAN can give a metal moments that are too large, or that the real one lacks, and can choose the wrong order."], "structure": {"cell": {"a": 5.536, "c": 7.788}, "sites": [["Ta", "1a", 0, 0, 0], ["V", "1c", 0.5, 0.5, 0], ["Pd", "1b", 0, 0, 0.5], ["Pd", "1d", 0.5, 0.5, 0.5], ["Pd", "2e", 0, 0.5, 0.5], ["Pd", "2f", 0, 0.5, 0], ["Pd", "8r", 0.2504, 0.2504, 0.2414]], "relaxed_in": "r²SCAN", "before_relaxation": {"source": "a calculated one from the Alexandria database", "space_group": "P4/mmm", "cell": {"a": 5.595, "c": 7.807}, "sites": [["Ta", "1a", 0, 0, 0], ["V", "1c", 0.5, 0.5, 0], ["Pd", "1b", 0, 0, 0.5], ["Pd", "1d", 0.5, 0.5, 0.5], ["Pd", "2e", 0, 0.5, 0.5], ["Pd", "2f", 0, 0.5, 0], ["Pd", "8r", 0.2513, 0.2513, 0.241]]}}, "values": {"formation_energy_eV_per_atom": -0.242, "energy_above_hull_meV_per_atom": 31, "cohesive_energy_eV_per_atom": 4.62, "band_gap_eV": 0.0, "states_at_fermi_level_per_eV_per_atom": 0.92, "unenhanced_sommerfeld_coefficient_mJ_per_K2_per_mol_of_atoms": 2.16, "density_g_per_cm3": 11.98, "volume_Å3_per_atom": 14.92, "magnetic_order": "antiferromagnetic", "kind_of_order_is_decided_in_this_method": true, "net_moment_μB_per_formula_unit": 0.0, "formation_energy_with_spin_orbit_eV_per_atom": -0.241, "band_gap_with_spin_orbit_eV": 0.0, "states_at_fermi_level_with_spin_orbit_per_eV_per_atom": 0.91, "dimensions_of_bonding": 3, "is_polar": false, "nearest_neighbours_Å": {"Pd–Pd": 2.71, "V–Pd": 2.71, "Ta–Pd": 2.72}, "neighbours": {"Ta": "12 Pd (8 at 2.72 and 4 at 2.77 Å) [cuboctahedron]", "V": "12 Pd (8 at 2.71 and 4 at 2.77 Å) [cuboctahedron]", "Pd1, Pd2 and Pd3": "12 Pd at 2.77 to 2.81 Å [cuboctahedron]", "Pd4": "8 Pd at 2.71 Å, 2 Ta at 2.77 Å and 2 V at 2.77 Å [cuboctahedron]", "Pd5": "1 V at 2.71 Å, 10 Pd at 2.71 to 2.81 Å and 1 Ta at 2.72 Å [cuboctahedron]"}, "shortest_distances_of_other_pairs_Å": {"Ta–V": 3.91}, "lowest_mixture_of_other_formulas": [{"formula": "TaPd8", "space_group": "I4/mmm", "share_of_atoms": 0.562, "formation_energy_eV_per_atom": -0.328, "structure_is_from": "OQMD"}, {"formula": "VPd5", "space_group": "Cmmm", "share_of_atoms": 0.25, "formation_energy_eV_per_atom": -0.224, "structure_is_from": "Alexandria"}, {"formula": "VPd8", "space_group": "I4/mmm", "share_of_atoms": 0.188, "formation_energy_eV_per_atom": -0.173, "structure_is_by_analogy": true}], "energy_above_that_mixture_meV_per_atom": 31}, "run_times": {"relaxation_and_ground_state": ["The learned potential PET-OMat, first guess at the structure, which DFT may not use (16 atoms): 13 s on 4 vCPUs (AMD EPYC).", "r²SCAN single point, 4 runs (16 atoms): from 24 s (36 k-points, spin-polarised) to 74 s (200 k-points, spin-polarised, light settings) on 4 vCPUs (Intel Xeon), summing to 3.3 min.", "r²SCAN single point, 10 runs (spin-polarised): from 17 s (16 atoms, 245 k-points, light settings) to 1.8 min (32 atoms, 432 k-points) on 16 vCPUs, summing to 8.8 min.", "r²SCAN relaxation, 2 runs (spin-polarised): 39 s (16 atoms, 150 k-points, 5 steps) and 72 s (32 atoms, 75 k-points, 4 steps) on 16 vCPUs (Intel Xeon).", "r²SCAN single point with band energies (32 atoms, 432 k-points, bands at 61 k-points, spin-polarised): 78 s on 16 vCPUs (AMD EPYC).", "r²SCAN single point with density of states (32 atoms, 75 k-points, 600-point k-mesh for the density of states, spin-polarised): 87 s on 16 vCPUs (Intel Xeon).", "r²SCAN+SOC single point with density of states (32 atoms, 75 k-points, 600-point k-mesh for the density of states): 8.9 min on 16 vCPUs (Intel Xeon).", "Together these used 6.2 vCPU-hours."]}}